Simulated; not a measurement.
{"material": "La3Sn5", "space_group": "Cmcm (63)", "method": "Plane-wave PAW DFT in our DFT code, on a perfect, fully ordered crystal, which may really be disordered, or stable only at another pressure or temperature. The main method, r²SCAN, relaxed it at 0 K within its space group, and searched its primitive cell for a lower electronic or magnetic state. Its Fermi surface is in r²SCAN, PBEsol, LAK (the meta-GGA of Lebeda, Aschebrock and Kümmel), HSE06 and r²SCAN with spin–orbit coupling, all from that structure and any moments, with no further search. Spin–orbit coupling is left out unless it's named. The interpolated bands were cut into sheets at a row of energies, for a thermal mean at 295 K, and Chambers's formula was summed over the electrons' semiclassical orbits on them, without magnetic breakdown. Except in any section on phonons, the scattering isn't calculated. Every state is assumed to have either the same mean free path λ or the same relaxation time, whose size then cancels from the weak-field Hall coefficient. In r²SCAN, PBEsol, LAK, HSE06 and r²SCAN with spin–orbit coupling the sheets are the program's coarser ones, since the run with the usual ones failed. The Hall tensors for assumed scattering in r²SCAN, PBEsol, LAK, HSE06 and r²SCAN with spin–orbit coupling, at 295 K, and any bands' parts of them, come instead from further runs, in which our own code summed the weak-field limit of Chambers's formula over the sheets' triangles, with no orbits. Those sheets were cut at the usual accuracy, though in PBEsol and r²SCAN with spin–orbit coupling without the program's optional refinement.", "definitions": "The Hall tensor R is that of E = (R B) × J, and is negative for electrons. Its mean is a third of its trace. The Hall density is 1/|eR|, from that mean, and counts the carriers only for a single round pocket. ρλ is the resistivity times an equal path, and its mean is that of the mean conductivity. The Hall mobility is the size of the mean R over the mean resistivity, so in an anisotropic metal it mixes directions. It's left out where the anisotropy is extreme, or puts it above the mobility for every choice of axes. The ballistic conductance is per area of the named plane. x lies along a, y in the plane of a and b, and z at right angles to both.", "tests": "Our tests, as shares of a Hall tensor's largest component (or of 0.5e-10 m³/C, if that is more), for assumed scattering: in the main method, finer meshes and sheets moved about 4,000 metals' tensors at 0 K by a median 0.3%, about one in 100 by over 10%, and the worst by 56%. Our own sum over the triangles stands in for the orbits where the usual sheets failed, where ρλ differs over tenfold between directions, or where the tensors at 0 and 295 K lie very far apart. In PBEsol, VASP with BoltzTraP2 repeated 131 cells of up to 8 atoms within a median 2.5% for equal paths and 5% for equal times, though a tenth were over about 20% off, and the worst 73%. The finer settings moved the mean transverse magnetoresistance at 100 T nm by a median 0.3% of itself and up to 20%, where it's over 0.001%. HSE06's k-mesh is twice as coarse as the others', and neither it nor the phonons' meshes were tested.", "lab_check": "Our Hall coefficients missed their lab check, which was fixed beforehand for equal paths. In 15 nonmagnetic compounds at room temperature, two of them silicides and none an aluminide, the main method's differed from the measured ones by a median 59%, with one sign wrong, and 5 of 14 elements' signs were wrong too. For equal times the compounds' differed by 57%, with no sign wrong. With the phonons' own scattering they differed by 39%, with no sign wrong, in the 14 that gave a value. Most of the measurements are of films or were read off figures, and three doubtful ones were left out. Other studies of three of our worst misses, which we looked for only afterwards, differ from those used by up to tenfold and lie nearer to ours, so these figures may overstate our errors up to twofold.", "series": ["The La–Sn system: Hall coefficients", "Crystals in Cmcm with 2+4+4 Sn and 2+4 X in the primitive cell: Hall coefficients"], "doubts": ["Some of these results are doubtful; see the notes after them."], "with_the_phonons'_scattering": "Its phonons weren't calculated, so its stability is unchecked too.", "Hall_coefficient_at_295_K_for_assumed_scattering_1e-10_m3_C": {"r²SCAN": {"equal_mean_free_paths": {"field along a": -6.02, "field along b": -8.99, "field along c": -2.01, "mean": -5.67}, "equal_relaxation_times": {"field along a": -7.38, "field along b": -11.7, "field along c": -5.67, "mean": -8.24}}, "PBEsol": {"equal_mean_free_paths": {"field along a": -6.04, "field along b": -8.75, "field along c": -1.25, "mean": -5.35}, "equal_relaxation_times": {"field along a": -7.74, "field along b": -11.3, "field along c": -4.75, "mean": -7.92}}, "LAK": {"equal_mean_free_paths": {"field along a": -5.51, "field along b": -10.6, "field along c": -2.77, "mean": -6.28}, "equal_relaxation_times": {"field along a": -6.41, "field along b": -13.6, "field along c": -5.43, "mean": -8.48}}, "HSE06": {"equal_mean_free_paths": {"field along a": -6.31, "field along b": -11.0, "field along c": -3.54, "mean": -6.96}, "equal_relaxation_times": {"field along a": -7.93, "field along b": -14.0, "field along c": -6.29, "mean": -9.42}}, "r²SCAN with spin–orbit coupling": {"equal_mean_free_paths": {"field along a": -7.09, "field along b": -8.23, "field along c": -2.13, "mean": -5.82}, "equal_relaxation_times": {"field along a": -8.43, "field along b": -11.1, "field along c": -4.71, "mean": -8.07}}}, "its_mean_for_equal_paths": {"sign": "All 5 methods with a value have it negative, though they share that assumption.", "range_across_methods_1e-10_m3_C": 1.61, "as_percent_of_their_mean_size": 27.0}, "from_that_mean": {"r²SCAN": {"sign": "as of electrons", "Hall_density_1e22_per_cm3": 1.1, "Hall_density_per_atom": 0.323, "Hall_mobility_for_each_nm_of_path_cm2_V_s": 2.09}, "PBEsol": {"sign": "as of electrons", "Hall_density_1e22_per_cm3": 1.17, "Hall_density_per_atom": 0.343, "Hall_mobility_for_each_nm_of_path_cm2_V_s": 2.02}, "LAK": {"sign": "as of electrons", "Hall_density_1e22_per_cm3": 0.994, "Hall_density_per_atom": 0.292, "Hall_mobility_for_each_nm_of_path_cm2_V_s": 2.31}, "HSE06": {"sign": "as of electrons", "Hall_density_1e22_per_cm3": 0.897, "Hall_density_per_atom": 0.264, "Hall_mobility_for_each_nm_of_path_cm2_V_s": 2.5}, "r²SCAN with spin–orbit coupling": {"sign": "as of electrons", "Hall_density_1e22_per_cm3": 1.07, "Hall_density_per_atom": 0.315, "Hall_mobility_for_each_nm_of_path_cm2_V_s": 2.0}}, "by_band_in_r²SCAN_for_equal_paths": {"about": "The bands near the Fermi level, upwards in energy, but for those with next to no part. Two that a screw axis sticks together on a face of the zone count as one.", "bands": [{"percent_of_the_conductivity": 3.3, "part_of_the_mean_Hall_coefficient_1e-10_m3_C": 1.41}, {"percent_of_the_conductivity": 90.3, "part_of_the_mean_Hall_coefficient_1e-10_m3_C": -3.59}, {"percent_of_the_conductivity": 6.5, "part_of_the_mean_Hall_coefficient_1e-10_m3_C": -3.49}, {"percent_of_the_conductivity": 0.0, "part_of_the_mean_Hall_coefficient_1e-10_m3_C": -0.008}]}, "magnetoresistance": {"about": "The rise of the resistivity in a field, in % and to no finer than 0.001, for equal paths. It depends only on the field times the path. A mean is over fields and currents along x, y and z. These values have no lab check.", "transverse_mean": {"r²SCAN": {"100 T nm": 4.7, "1000 T nm": 87.0}, "PBEsol": {"100 T nm": 5.2, "1000 T nm": 93.0}, "LAK": {"100 T nm": 4.8, "1000 T nm": 87.0}, "HSE06": {"100 T nm": 4.7, "1000 T nm": 87.0}, "r²SCAN with spin–orbit coupling": {"100 T nm": 4.3, "1000 T nm": 95.0}}, "longitudinal_mean": {"r²SCAN": {"100 T nm": 2.7, "1000 T nm": 39.0}, "PBEsol": {"100 T nm": 3.0, "1000 T nm": 42.0}, "LAK": {"100 T nm": 2.8, "1000 T nm": 39.0}, "HSE06": {"100 T nm": 2.5, "1000 T nm": 36.0}, "r²SCAN with spin–orbit coupling": {"100 T nm": 2.2, "1000 T nm": 34.0}}, "in_r²SCAN_at_100_T_nm": {"field along x": {"current along x": 2.7, "current along y": 5.2, "current along z": 3.1}, "field along y": {"current along x": 5.2, "current along y": 3.5, "current along z": 4.3}, "field along z": {"current along x": 3.8, "current along y": 6.3, "current along z": 2.0}}}, "Fermi_surface": {"r²SCAN": {"rho_lambda_1e-16_ohm_m2": {"along a": 30.3, "along b": 33.2, "along c": 21.2, "mean": 27.2}, "mean_speed_1e5_m_s": 3.35, "ballistic_conductance_1e15_S_m2": {"(001)": 0.316, "(100)": 0.252, "(010)": 0.24, "(110)": 0.247, "(101)": 0.294, "(011)": 0.279, "(111)": 0.273}}, "PBEsol": {"rho_lambda_1e-16_ohm_m2": {"along a": 30.4, "along b": 30.3, "along c": 21.1, "mean": 26.5}, "mean_speed_1e5_m_s": 3.1, "ballistic_conductance_1e15_S_m2": {"(001)": 0.321, "(100)": 0.253, "(010)": 0.257, "(110)": 0.259, "(101)": 0.298, "(011)": 0.29, "(111)": 0.282}}, "LAK": {"rho_lambda_1e-16_ohm_m2": {"along a": 29.9, "along b": 32.4, "along c": 21.8, "mean": 27.2}, "mean_speed_1e5_m_s": 3.57, "ballistic_conductance_1e15_S_m2": {"(001)": 0.31, "(100)": 0.257, "(010)": 0.244, "(110)": 0.25, "(101)": 0.292, "(011)": 0.278, "(111)": 0.273}}, "HSE06": {"rho_lambda_1e-16_ohm_m2": {"along a": 31.2, "along b": 31.8, "along c": 22.5, "mean": 27.8}, "mean_speed_1e5_m_s": 4.03, "ballistic_conductance_1e15_S_m2": {"(001)": 0.302, "(100)": 0.248, "(010)": 0.245, "(110)": 0.248, "(101)": 0.283, "(011)": 0.275, "(111)": 0.268}}, "r²SCAN with spin–orbit coupling": {"rho_lambda_1e-16_ohm_m2": {"along a": 31.3, "along b": 36.0, "along c": 23.0, "mean": 29.0}, "mean_speed_1e5_m_s": 3.14, "ballistic_conductance_1e15_S_m2": {"(001)": 0.291, "(100)": 0.24, "(010)": 0.222, "(110)": 0.232, "(101)": 0.277, "(011)": 0.259, "(111)": 0.255}}}, "at_0_K": {"Hall_coefficient_1e-10_m3_C": {"r²SCAN": {"equal_mean_free_paths": {"field along a": -3.79, "field along b": -9.9, "field along c": -4.22, "mean": -5.97}, "equal_relaxation_times": {"field along a": -7.47, "field along b": -13.6, "field along c": -7.7, "mean": -9.6}}}, "largest_change_of_a_component_with_finer_meshes_and_sheets_in_r²SCAN": {"equal_mean_free_paths": {"1e-10_m3_C": 0.046, "percent_of_the_largest_component": 0.5}, "equal_relaxation_times": {"1e-10_m3_C": 0.045, "percent_of_the_largest_component": 0.3}}}, "copper_calculated_likewise": {"Hall_coefficient_at_295_K_1e-10_m3_C": {"with_the_phonons'_scattering": {"r²SCAN": -0.399, "PBEsol": -0.389, "RPBE": -0.477}, "equal_mean_free_paths": {"r²SCAN": -0.357, "PBEsol": -0.358, "LAK": -0.35, "HSE06": -0.375}, "equal_relaxation_times": {"r²SCAN": -0.452, "PBEsol": -0.453, "LAK": -0.444, "HSE06": -0.472}}, "transverse_magnetoresistance_at_100_T_nm_percent": {"r²SCAN": 0.027, "PBEsol": 0.027, "LAK": 0.027, "HSE06": 0.028}}, "structure_in_r²SCAN": {"conventional_cell": {"lengths_A": [10.4705, 8.3955, 10.7008], "angles_deg": [90.0, 90.0, 90.0]}, "primitive_vectors_A": [[5.2353, -4.1977, 0.0], [5.2353, 4.1977, 0.0], [0.0, 0.0, 10.7008]], "fractional_sites": [["La", 0.8599, 0.1401, 0.25], ["La", 0.1401, 0.8599, 0.75], ["La", 0.2983, 0.2983, 0.0], ["La", 0.7017, 0.7017, 0.5], ["La", 0.7017, 0.7017, 0.0], ["La", 0.2983, 0.2983, 0.5], ["Sn", 0.4689, 0.5311, 0.25], ["Sn", 0.5311, 0.4689, 0.75], ["Sn", 0.8202, 0.1798, 0.5496], ["Sn", 0.1798, 0.8202, 0.0496], ["Sn", 0.8202, 0.1798, 0.9504], ["Sn", 0.1798, 0.8202, 0.4504], ["Sn", 0.4222, 0.9922, 0.25], ["Sn", 0.5778, 0.0078, 0.75], ["Sn", 0.0078, 0.5778, 0.25], ["Sn", 0.9922, 0.4222, 0.75]]}, "notes_on_the_results": {"doubts": ["In HSE06 the program warned of a possible lower state, with a gap or unpaired spins, though true metals can get that warning too. None was searched for."]}, "run_times": ["r²SCAN relaxation of the crystal, with a search for lower electronic states, in our DFT code (16 atoms): 272 s on 32 vCPUs (AMD EPYC).", "r²SCAN Fermi sheets at 295 K, with their orbits in a magnetic field, in our DFT code, in which at least one calculation stopped for want of memory: 296 s on 16 vCPUs (Intel Xeon).", "r²SCAN Fermi sheets at 295 K, with their orbits in a magnetic field, in our DFT code (16 atoms): 113 s on 16 vCPUs (Intel Xeon).", "r²SCAN Fermi sheets at 0 K, with their orbits in a magnetic field, in our DFT code, 2 runs (16 atoms): 78 to 104 s each on 16 vCPUs (AMD EPYC, Intel Xeon).", "PBEsol Fermi sheets at 295 K, with their orbits in a magnetic field, in our DFT code, in which at least one calculation stopped for want of memory: 251 s on 16 vCPUs (AMD EPYC).", "PBEsol Fermi sheets at 295 K, with their orbits in a magnetic field, in our DFT code (16 atoms): 103 s on 16 vCPUs (Intel Xeon).", "LAK Fermi sheets at 295 K, with their orbits in a magnetic field, in our DFT code, in which at least one calculation stopped for want of memory: 174 s on 16 vCPUs (AMD EPYC).", "LAK Fermi sheets at 295 K, with their orbits in a magnetic field, in our DFT code (16 atoms): 144 s on 16 vCPUs (Intel Xeon).", "HSE06 Fermi sheets at 295 K, with their orbits in a magnetic field, in our DFT code, in which at least one calculation stopped for want of memory: 572 s on 16 vCPUs (Intel Xeon).", "HSE06 Fermi sheets at 295 K, with their orbits in a magnetic field, in our DFT code (16 atoms): 76 s on 16 vCPUs (AMD EPYC).", "r²SCAN with spin–orbit coupling Fermi sheets at 295 K, with their orbits in a magnetic field, in our DFT code, in which at least one calculation stopped for want of memory: 715 s on 16 vCPUs (Intel Xeon).", "r²SCAN with spin–orbit coupling Fermi sheets at 295 K, with their orbits in a magnetic field, in our DFT code (16 atoms): 497 s on 16 vCPUs (Intel Xeon).", "r²SCAN Fermi sheets at 295 K, for the sum over their triangles, in our DFT code (16 atoms): 734 s on 16 vCPUs (Intel Xeon).", "PBEsol Fermi sheets at 295 K, for the sum over their triangles, in our DFT code (16 atoms): 111 s on 16 vCPUs (Intel Xeon).", "LAK Fermi sheets at 295 K, for the sum over their triangles, in our DFT code, 2 runs (16 atoms): 80 to 462 s each on 16 vCPUs (AMD EPYC).", "HSE06 Fermi sheets at 295 K, for the sum over their triangles, in our DFT code, 2 runs (16 atoms): 106 to 613 s each on 16 vCPUs (AMD EPYC).", "r²SCAN with spin–orbit coupling Fermi sheets at 295 K, for the sum over their triangles, in our DFT code (16 atoms): 336 s on 16 vCPUs (Intel Xeon)."]}